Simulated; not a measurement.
{"formula": "V2AlSb3", "space_group": "P-4m2", "property": "orbital make-up of the electronic states", "method": {"name": "r²SCAN, with Löwdin's projections of the states", "program": "our DFT code", "known_error": "In our tests on 61 crystals, our DFT code and VASP agreed within 0.05 eV on a centre and 1 point on a share nine times in ten, but another choice of orbitals often changes a share by 10 to 60% of itself, and typically moves a centre by 0.1 eV, or by 0.3 for an early metal's d and 0.7 for a metal's p."}, "notes": ["Our DFT code projects the states on free atoms' orbitals, made orthogonal by Löwdin's method, and our own script averages over energy, so counts and shares are approximate.", "A shell's centre is the mean energy of the middle 80% of its filled states, over all its element's atoms, and its marks are the means around their 10% and 90% points. Its count includes its share of the bonds, so a formally empty shell has one too.", "Energies are from the Fermi level, and states are counted down to −17 eV. A shell may have gaps between its marks, so its centre is a mean and needn't be a level. Weight in a distant band can pull a mark far out, and the centre too.", "Densities of states are of both spins, and are converged to about 5%, except beside narrow peaks and in dips. Those at the Fermi level are averaged over about 0.1 eV, so beside a steep edge they take in its tail.", "The rest of the states lies in shells that aren't named, such as most elements' outer s, or in no orbital, as between the atoms. Most metals' empty p shells aren't projected on, so their neighbours' counts and shares take in part of that weight.", "These states are calculated without spin–orbit coupling, which would split Sb 5p."], "caution": "The crystal's structure or ground state is in some doubt; see the notes after the results.", "structure": {"cell": {"a": 3.76, "c": 7.957}, "sites": [["V", "2g", 0, 0.5, 0.2541], ["Al", "1a", 0, 0, 0], ["Sb", "1b", 0.5, 0.5, 0], ["Sb", "2g", 0, 0.5, 0.6163]], "relaxed_in": "r²SCAN", "starting_structure": "a calculated one from the Alexandria database"}, "values": {"filled_shells": {"V 3d": {"electrons_per_atom": 4.1, "centre_eV": -1.6, "lower_mark_eV": -4.4, "upper_mark_eV": -0.4}, "Al 3p": {"electrons_per_atom": 2.2, "centre_eV": null, "lower_mark_eV": null, "upper_mark_eV": -1.0}, "Sb 5s": {"electrons_per_atom": 1.6, "centre_eV": -9.85, "lower_mark_eV": -12.2, "upper_mark_eV": -5.0}, "Sb 5p": {"electrons_per_atom": 3.4, "centre_eV": -3.78, "lower_mark_eV": -7.6, "upper_mark_eV": -1.4}}, "states_at_the_fermi_level_per_eV_per_atom": 0.22, "mean_states_per_eV_per_atom_in_ranges_from_the_fermi_level": {"−1.5 to 0 eV": 0.69, "−0.3 to 0 eV": 0.44, "0 to 0.3 eV": 0.18, "0 to 1.5 eV": 0.86}, "shares_at_the_fermi_level_percent": {"V 3d": 77, "Sb 5p": 13, "Al 3p": 3, "Sb 5s": 1, "the rest": 6}, "states_at_the_fermi_level_per_eV_per_atom_of_its_element": {"V 3d": 0.51, "Al 3p": 0.045, "Sb 5s": 0.003, "Sb 5p": 0.056}}, "ground_state": {"method": "r²SCAN", "program": "our DFT code", "energy_above_hull_meV_per_atom": 169, "magnetic_order": "antiferromagnetic", "kind_of_order_is_decided_in_this_method": false}, "notes_on_the_results": {"notes": ["Part of Al 3p lies far down, among the s bands, which pull its lower mark down to −11.6 eV, and can pull its centre too, which comes out at −4.79 eV, so neither is given as a value.", "Within 1.5 eV of the Fermi level the density of states, per eV and atom and averaged over about 0.1 eV, is highest (1.44) at +1.05 eV. Within 1.5 eV of the Fermi level it is lowest (0.17) at +0.10 eV.", "The remaining notes are on the crystal's structure and ground state.", "The magnetic order is undecided, since the lowest states are too close to rank with confidence. Only some starts reach its moments, and DFT often gives such a metal moments that the real one lacks, so this one's may not be real."]}, "run_times": {"this_property": ["Our DFT code, r²SCAN single point with density of states (6 atoms, 500 k-points, 2,916-point k-mesh for the density of states, spin-polarised): 99 s on 16 vCPUs (Intel Xeon)."]}}